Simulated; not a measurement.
{"series": "The resistivity of foreign atoms between the sites of NbSi2", "what_changes": "the foreign element", "about": "These values are gathered from the members' own records, and the series may have further members that aren't given here. A pair of members is compared in the methods that have both. The methods disagree on it if two put it in opposite orders, each by more than any stated margin, and it's otherwise too close to tell if one is within that margin. Signs are counted likewise. A percentage is null where the mean size is within the margin. Agreement between methods doesn't show that they're right.", "quantities": [{"quantity": "the added resistivity in the dilute limit, in µΩ·cm per at.%, as a mean over directions", "methods_and_checks": ["The cold residual resistivity of a lone relaxed defect, by plane-wave PAW DFT, with no spin–orbit coupling. This method passed its lab check on elemental metals. The main method differed from the measured residual resistivities of 67 solutes and vacancies, in 12 elemental metals, by 30% on average, where our limit for passing is 35%. The 6 vacancies were off by a factor of 1.6 on average (5 too high), and the 12 solutes in cobalt by a factor of 1.6 on average (11 too low). The worst was a magnetic solute, too low by a factor of 4.9 in r²SCAN, but within a quarter in three other functionals. The main method differed from 6 less certain values, among them Ru's only two, by a factor of 2.3 on average. We found no measurement for Rh, Ir or a compound."], "members": [{"member": "H", "r²SCAN": 3.07, "PBEsol": 3.1, "RPBE": 3.11, "LAK": 3.13}, {"member": "B", "r²SCAN": 29.3, "PBEsol": 30.2, "RPBE": 29.5, "LAK": 29.8}, {"member": "C", "r²SCAN": 46.8, "PBEsol": 48.2, "RPBE": 46.8, "LAK": 47.2}, {"member": "N", "r²SCAN": 49.8, "PBEsol": 48.6, "RPBE": 49.2, "LAK": 49.5}, {"member": "O", "r²SCAN": 38.4, "PBEsol": 37.9, "RPBE": 38.2, "LAK": 39.2}, {"member": "P", "r²SCAN": 62.7, "PBEsol": 64.7, "RPBE": 63.1, "LAK": 62.4}, {"member": "Cl as an extra atom that has pushed Si off its site", "note": "A host atom has moved 3.36 Å from its site, so the method is less reliable for it. Its r²SCAN energy of formation is about 0.3 eV lower than in the small cell, and so may not have converged. In r²SCAN the pair of the guest and the pushed atom is hardly bound, if at all, as its energy is +0.05 eV against two separate defects, Cl on the Si site and an extra Si atom.", "r²SCAN": 90.4, "PBEsol": 92.7, "RPBE": 91.1, "LAK": 91.0}], "agreement": {"margin": 0.1, "all methods": {"on_each_member's_sign": {"agree": 7, "disagree": 0}, "on_each_pair's_order": {"agree": 21, "disagree": 0}}, "PBEsol against r²SCAN": {"on_each_member's_sign": {"agree": 7, "disagree": 0}, "on_each_pair's_order": {"agree": 21, "disagree": 0}, "mean_difference": 0.704, "mean_absolute_difference_as_percent_of_the_mean_size": 2.6, "mean_absolute_difference_in_changes_between_members_as_percent_of_their_mean_size": 5.0}, "RPBE against r²SCAN": {"on_each_member's_sign": {"agree": 7, "disagree": 0}, "on_each_pair's_order": {"agree": 21, "disagree": 0}, "mean_difference": 0.0771, "mean_absolute_difference_as_percent_of_the_mean_size": 0.7, "mean_absolute_difference_in_changes_between_members_as_percent_of_their_mean_size": 1.6}, "LAK against r²SCAN": {"on_each_member's_sign": {"agree": 7, "disagree": 0}, "on_each_pair's_order": {"agree": 21, "disagree": 0}, "mean_difference": 0.251, "mean_absolute_difference_as_percent_of_the_mean_size": 0.9, "mean_absolute_difference_in_changes_between_members_as_percent_of_their_mean_size": 1.6}}}]}